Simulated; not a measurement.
{"formula": "NdPO4", "space_group": "P6_222", "property": "effective masses", "method": {"name": "r²SCAN without spin–orbit coupling or phonons, as the bare bands' conductivity masses, averaged over each edge's carriers at 300 K", "program": "Our DFT code and BoltzTraP2 26.3.1"}, "notes": ["A carrier's mass is the harmonic mean over directions.", "The distance to the next band is the least at one k-point, among the states within 0.1 eV of the edge.", "Real 4f levels, which are left out, can lie within the gap, and then take the place of a band edge.", "The remaining notes are on the crystal's structure and ground state.", "A real form can lie above another if it is made at high pressure or temperature. DFT can also misrank two forms, as r²SCAN puts rutile above anatase, and hcp Co above bcc.", "Nd is calculated as trivalent, with its 4f electrons held in the core, so their moment and levels are left out. Its PAW file is pslibrary's, regenerated with an added f projector that was set by agreement with VASP.", "The gap in r²SCAN is usually too narrow, but the 4f levels that are left out, above all Pr's and Tb's, can really lie inside a wide gap, and make the real one narrower still."], "caution": "Some of these results are doubtful; see the notes after them.", "values": {"electron_mass_mₑ": 0.88, "electron_masses_by_direction_mₑ": {"in the ab plane": 0.91, "along c": 0.82}, "electron_density_of_states_mass_mₑ": 0.83, "effective_density_of_conduction_states_at_300_K_per_cm3": 1.9e+19, "conduction_bottom_at": "Γ", "distance_to_the_next_conduction_band_eV": 0.57, "hole_mass_mₑ": 4.1, "hole_masses_by_direction_mₑ": {"in the ab plane": 5.2, "along c": 2.8}, "hole_density_of_states_mass_mₑ": 4.1, "effective_density_of_valence_states_at_300_K_per_cm3": 2.1e+20, "valence_top_at": "Γ", "distance_to_the_next_valence_band_eV": 0.13}, "structure": {"cell": {"a": 7.13, "c": 6.357}, "sites": [["Nd", "3c", 0.5, 0, 0], ["P", "3d", 0.5, 0, 0.5], ["O", "12k", 0.137, 0.4464, 0.3152]], "relaxed_in": "r²SCAN", "starting_structure": "a calculated one from the Materials Project"}, "ground_state": {"method": "r²SCAN", "program": "our DFT code", "energy_above_hull_meV_per_atom": 35, "magnetic_order_without_4f_moments": "none"}, "notes_on_the_results": {"notes": ["The remaining notes are on the crystal's structure and ground state.", "The crystal lies 35 meV per atom above another structure of this formula, a measured one (COD 9001650) in space group P2_1/c."], "on_the_method": {"known_error": "We have no test on bands as narrow as its holes', whose masses depend strongly on the functional, and whose real carriers often hop as small polarons."}}, "run_times": {"this_property": ["Our DFT code, r²SCAN single point with band energies, 2 runs (18 atoms, 4×4×4 k-mesh): 20 s (bands at 20 k-points) and 24 s (bands at 28 k-points) on 4 vCPUs (AMD EPYC).", "Our DFT code, r²SCAN single point with band energies, 3 runs (18 atoms, 4×4×4 k-mesh): from 14 s (bands at 82 k-points) to 29 s (bands at 320 k-points) on 16 vCPUs (AMD EPYC), summing to 67 s.", "BoltzTraP2, band interpolation and Boltzmann transport (18 atoms, 8 bands, 110 irreducible k-points): 5 s on 4 vCPUs (AMD EPYC).", "Together these used 21 vCPU-minutes."]}}